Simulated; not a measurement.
{"formula": "Ba4Mg3H14", "space_group": "P-62m", "property": "spin–orbit splittings at the band edges", "method": {"name": "r²SCAN with spin–orbit coupling", "program": "dft", "known_error": "In our tests on 11 semiconductors with no atom heavier than tellurium, r²SCAN's split-off energies were typically 5% under the measured ones (in Carrier and Wei, arXiv:cond-mat/0403409), while its gaps are usually too narrow, and its spin splittings have had only one test against measurement (Sakano et al., arXiv:1205.3005)."}, "notes": ["The bands, and so the gap, were made self-consistent with spin–orbit coupling, with no atom moved.", "The remaining notes are on the crystal's structure and ground state.", "The gap in r²SCAN is typically 20 to 30% too narrow, by our tests."], "structure": {"cell": {"a": 6.987, "c": 7.47}, "sites": [["Ba", "2c", "1/3", "2/3", 0], ["Ba", "2e", 0, 0, 0.2448], ["Mg", "3g", 0.4846, 0, 0.5], ["H", "2d", "1/3", "2/3", 0.5], ["H", "3f", 0.7328, 0, 0], ["H", "3g", 0.7536, 0, 0.5], ["H", "6i", 0.4003, 0, 0.2531]], "relaxed_in": "r²SCAN", "starting_structure": "a guess, made by putting other elements into another crystal's structure, and relaxing or resizing it with learned potentials"}, "values": {"r²SCAN_gap_without_the_coupling_eV": 3.12, "r²SCAN_gap_with_the_coupling_eV": 3.12, "valence_top_at": "Γ", "conduction_bottom_at": "M", "valence_spin_splitting_meV": 0, "valence_spin_splitting_coefficient_α_eV_Å": "under 0.05", "conduction_spin_splitting_meV": 0, "conduction_spin_splitting_coefficient_α_eV_Å": "under 0.05"}, "ground_state": {"method": "r²SCAN", "program": "dft", "energy_above_hull_meV_per_atom": 61, "magnetic_order": "none"}, "notes_on_the_results": {"notes": ["Without the coupling, neither edge is a threefold level that lies clear of the other bands, so no split-off energy is given.", "Spins at the valence edge: the band's two branches lie within 1 meV of each other. Near Γ they have no splitting that is linear in k, or one with a coefficient under 0.05 eV Å.", "Spins at the conduction edge: the band's two branches lie within 1 meV of each other. Near M they have no splitting that is linear in k, or one with a coefficient under 0.05 eV Å. The fit gives about 0.043, which is too small to be resolved here."]}, "run_times": {"this_property": ["r²SCAN+SOC single point with band energies (21 atoms, 48 k-points, with a search for the band edges over many further k-points): 45 s on 16 vCPUs (Intel Xeon)."]}}